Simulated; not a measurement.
{"formula": "MgCd2Te3", "space_group": "Cc", "property": "point defect", "of": {"defect": "In on Cd's site", "site": ["Cd", "4a", 0.0007, 0.2493, 0.5018]}, "method": {"name": "HSE06 supercell at one k-point, with the atoms held where r²SCAN+rVV10 left them after a search in PBEsol, and corrected for its size", "program": "VASP 6.6.1, with our DFT code for the band gap and the permittivities, and pydefect 0.10.1 for the correction", "known_error": "Twenty donors' levels were 0.13 eV from measured ones on average, but the eight deeper than 0.1 eV were 0.3 off and the worst 1.2."}, "notes": ["Charges from +1 to −1 were calculated, in a supercell of 48 atoms whose images lie 12.1 Å apart. There, at one mean-value k-point, away from Γ, VASP relaxed 13 defect structures with PBEsol, and then, with r²SCAN+rVV10, the best at each charge that the defect held. A relaxation stops, often at its first step in the second functional, once it is predicted to gain under 4 meV more in the first or 8 meV in the second, and that gain is counted. One that runs out of steps may have up to 50 meV left. The size correction (after Kumagai and Oba) uses a static permittivity of 9.1 to 9.2 by axis. Of two sites it is on the one that is lowest at a charge of +1, by 0.00 eV in PBEsol. Its other charges were started only there, and on another site its levels may differ.", "The remaining notes are on the crystal's structure and ground state.", "The gap in r²SCAN+rVV10 is typically 20 to 30% too narrow, by our tests.", "With spin–orbit coupling a gap in r²SCAN+rVV10 is usually too narrow, so it needn't be nearer the real one than the gap without."], "caution": "Some of these results are doubtful; see the notes after them.", "structure": {"cell": {"a": 7.946, "b": 13.766, "c": 7.953, "beta": 109.47}, "sites": [["Mg", "4a", 0, 0.0829, 0], ["Cd", "4a", 0.0007, 0.2493, 0.5018], ["Cd", "4a", 0.0013, 0.4166, 0.0012], ["Te", "4a", 0.3715, 0.0836, 0.1244], ["Te", "4a", 0.3776, 0.2522, 0.6251], ["Te", "4a", 0.3784, 0.4189, 0.1291]], "relaxed_in": "r²SCAN+rVV10", "starting_structure": "a calculated one from the Alexandria database"}, "values": {"host_band_gap_eV": 2.15, "stable_charges": null, "transition_levels": [{"charges": "+1/-1", "above_valence_band_eV": null, "below_conduction_band_eV": null}]}, "ground_state": {"method": "r²SCAN+rVV10", "program": "our DFT code", "energy_above_hull_meV_per_atom": 2, "magnetic_order": "none"}, "notes_on_the_results": {"notes": ["VASP then ran HSE06 on four of the defect's structures and on the perfect cell, with the atoms held. Those are the states that were stable in r²SCAN or might become so, and the hybrid hasn't tested any other charge. The valence-band top is the perfect cell's highest level, moved by r²SCAN's step from its k-point to the true top, and the gap of 2.1 eV is HSE06's by our DFT code. These values leave out spin–orbit coupling, which narrows the ground state's gap by 0.26 eV.", "As the Fermi level rises through the gap, the defect's charge seems to go from +1 to −1. (+1/−1) isn't settled: at a charge of 0, the study in r²SCAN, with self-interaction taken out, traps its electron, and the hybrid binds it less than that study does, and by under 0.6 eV if at all, on a structure from that study. Whatever that state's energy, the charges +1 and −1 cross 2.05 eV above the valence-band top and 0.10 eV below the conduction-band bottom, so the donor level is at least that deep. The charge of −1 may not be stable at all, since the state at a charge of 0 may lie lower.", "Counting from the valence-band top, the study from r²SCAN+rVV10's energies, in the same gap, has (+1/0) at 1.78 eV; (0/−1) unsettled at 2.12 eV. That study's energy at a charge of 0 isn't plain r²SCAN's, whose self-interaction tends to spread a carrier. The trapped electron's energy is taken from its orbital, as calculated in the same structure without that carrier. Not all of that study's levels are settled.", "At a charge of +1, it has 4 Te at 2.80 Å, where Cd had 4 Te at 2.82 Å. At a charge of −1, it has 3 Te at 3.04 Å, 1 Mg at 3.21 Å and 2 Cd at 3.29 Å, where Cd had 4 Te at 2.82 Å (of which 1 Te is now 4.38 Å away), and lies 2.0 Å off the site.", "With self-interaction taken out, the study in r²SCAN traps an electron 0.37 eV from the conduction-band bottom, at a charge of 0. Methods can differ by half an eV or more on such a carrier, even on one structure.", "These further numbers aren't settled. A state at a charge of 0 isn't counted, since a carrier is bound less than in r²SCAN with its self-interaction taken out. If it is counted, then by HSE06's own states, at +1, 0 and −1, the metastable (+1/0) lies 0.08 eV below the conduction-band bottom.", "At a charge of −1 it has moved so far that it is really an interstitial beside a vacancy. Only the nearest neighbours are listed, so longer bonds may be left out."]}, "run_times": {"this_property": ["Our DFT code, r²SCAN single point, 2 runs (12 atoms): 16 s (3×3×3 k-mesh) and 43 s (96 k-points) on 4 vCPUs (Intel Xeon 6975P-C).", "Our DFT code, r²SCAN single point with band energies, 3 runs (12 atoms): from 18 s (3×3×3 k-mesh, bands at 5 k-points) to 40 s (3×3×3 k-mesh, bands at 80 k-points) on 4 vCPUs, summing to 88 s.", "Our DFT code, HSE06 single point (12 atoms, 3×3×3 k-mesh): 2.4 min on 16 vCPUs (AMD EPYC).", "Our DFT code, r²SCAN DFPT Γ-point phonons, permittivity and Born charges with their ground state (12 atoms, 36 k-points, 180-point k-mesh for the density and further k-points of its own for the field's response): 11 s on one H100 GPU.", "pydefect, finite-size charge corrections, 19 runs: 2 to 4 s each on 4 vCPUs (AMD EPYC), summing to 55 s.", "Its runs, timed or not, include those on the perfect crystal, and the semilocal search for the defect's structures."]}}